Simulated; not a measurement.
{"property": "capture of carriers at a defect's level", "host": "β-Ga₂O₃", "formula": "Ga2O3", "space_group": "C2/m", "defect": "N on a site of O", "symbol": "N_O", "level": "(+2/+1)", "lies_on": "site 1 of O's 3 kinds (3 Ga at a mean 1.91 Å in the crystal)", "method": "Every value is calculated by DFT, and not measured, in our plane-wave PAW DFT code. Each is under its method's name: the screened hybrid HSE06; DD-r²SCAN, which is r²SCAN with a share of 1/ε∞ = 0.265 of unscreened exact exchange; the middle-range hybrid HISS; or plain r²SCAN, whose gap is too narrow. The cell has 170 sites, on r²SCAN's lattice, with one mean-value k-point and smooth cutoffs centred on 510 eV (HSE06 and HISS) and 540 eV (DD-r²SCAN and r²SCAN). Each charge's start came from a search of many sites, shapes and spins in r²SCAN and HSE06, on an earlier build. HSE06 relaxed those starts. To find two states that a downhill path joins, one charge's structure is then given the other charge and relaxed. Each method relaxed both states at those spins, and followed each along the line through the minima, with closed shells kept unpolarised. Lower electronic states were searched for at both minima's structures, and not at the other points. The points take a looser SCF tolerance than the default, which moved a test's energy by under 0.2 meV. Where the carrier leaves its orbital on the defect, the difference of the two curves is extended as a straight line. Levels have Kumagai and Oba's correction (Phys. Rev. B 89, 195205), and count from that method's own band edges. The ions beyond the cell are added, as a second vibration that a point charge displaces, to the relaxation energies, Huang–Rhys factors, light, barriers and cross-sections. Cross-sections follow Alkauskas, Yan and Van de Walle (Phys. Rev. B 90, 075202), on each method's anharmonic curves. All take HSE06's electron–phonon coupling with the bands within 26 meV of the edge, uncorrected for the cell's charge, and a point charge's Sommerfeld factor at HSE06's harmonic mean mass. That analysis is by our own code. There is no spin–orbit coupling, dispersion term, vibrational entropy or narrowing of the gap by vibrations.", "lab_check": {"result": "This kind missed most of the marks that were set before it was compared with measurements. Only its levels passed. The figures are HSE06's, mostly for Si, Ge and GaN, and no gate oxide or silicon nitride was checked.", "levels": "Passed in HSE06 and DD-r²SCAN, and missed in the other two. 55 of 57 were found, and missed by 0.13 eV on average (10% of the gap), and by up to 0.67. DD-r²SCAN's missed by 0.13, HISS's by 0.18 and r²SCAN's by 0.28. Differences within a host missed by 0.14 eV, which is 90% of their mean size, though those over 0.2 eV had the right sign in 93% of pairs. The only three in oxides (Ga₂O₃ and ZnO) were all about 0.4 eV too shallow (34 to 71% of their depth). HSE06's gaps of GaN and AlN are 8% too narrow, and the other hybrids' 5 to 16% too wide. Oxides' gaps may be further off.", "relaxation_energies": "Missed. 20 were too large by 0.17 eV on average (53% of the measured mean), as an offset and not a factor, and the other hybrids' were larger still. In GaN about 0.07 eV of that comes from how the measured ones are defined. Changes within a host were good to 28%, and those over 0.1 eV had the right sign in 96% of pairs. Ten phonon energies were 37% too low, largely as they leave out the ions beyond the cell.", "light": "Missed. All 16 energies were too low, by 0.45 eV on average (17%; DD-r²SCAN's missed by 12% and HISS's by 11%) and by up to 1.3 in ZnO, though changes over 0.2 eV within a host all had the right sign. Ten widths in GaN were within 11% on average, but their order was unreliable.", "cross_sections": "Missed badly. 30 of 44 got a value. The 16 that release under three times their relaxation energy were off by a median factor of 10, and by up to 10⁵. The other 14 were off by a median factor of about 6,000, and by up to 10¹⁰ or more, nearly all too low, as were all 7 at attractive centres.", "barriers": "Missed. The cross-sections' own had a value for only 11, which missed by 0.02 eV on average, or as much as their size. Of the 16 classical barriers on the curves, 8 were under 0.1 eV, and the rest were 0.12 to 2.3 eV. So a high barrier or a small cross-section here doesn't show that the real capture is slow."}, "known_error": "A random sample, of 69 levels of 25 defects, was repeated in HSE06 in a cell about twice as large, at one k-point. In gaps over 2 eV the levels moved by 0.3% of the gap on average, the relaxation energies by 1.5% of their mean and the barriers by 5% of theirs. In narrower gaps those were 1.3%, 7% and 27%, the last mostly in a few cases. Cross-sections typically moved under twofold, but at worst by over 10⁵ (in Ge). By the later, fuller set of those repeats, about one in nine distances between the minima, and one in seven Huang–Rhys factors, moved by 10% or more. Searching 26 crossings in all coordinates changed their barriers by about 20% of their mean, and lowered 5 by over 0.1 eV. In a small cell, VASP's HSE06 repeated 172 sums of the two relaxation energies to 0.3% of their mean in the wider gaps, and to 0.5% in the narrower. In one more it ended in another electronic state, and was 55% higher. A barrier that rests on an extended curve is rough. Searching 61 defects again, with three times the random moves, found a lower state at 7 of their 183 stable charges (4%).", "definitions": "Q is the mass-weighted distance along the straight line from the higher charge's minimum (x = 0) to the lower's (x = 1). A charge's relaxation energy is its energy at the other's structure above its own minimum. Its phonon energy is from the cell's curvature along Q about that minimum, and its Huang–Rhys factor counts the phonons in its relaxation. A barrier on the curves is the least classical energy at which the two states meet, with the carrier at its band's edge. Tunnelling or a crossing off the line can make a real activation energy far lower, and a repulsive centre's field adds to it. Marcus's is (released − λ)²/4λ, for the mean relaxation energy λ, where the two are within twofold. A capture is inverted if it releases more than the final charge's relaxation energy. Light's energies are vertical ones, between the level and that band's edge. They're given where they lie in the gap and both charges keep the carrier on the defect, and don't show that it glows. A width is at half height, for a Gaussian. It takes one vibration along the line for all those in the cell, and so is narrower than they would give wherever soft and stiff ones both take part. A cross-section is for direct capture by many phonons alone, into one final structure, and is the coefficient over √(3kT/m), with the density-of-states mass. It leaves out capture through excited or hydrogen-like states, other vibrations, Auger capture and light, so a real one can be far larger. The carrier is taken to be in its band, though many oxides trap holes by themselves. A host's atom between the sites, with an empty site beside it, has sometimes just swung aside by about 1 Å, with its bonds whole. A small v is a vacancy.", "notes_with_values_in_HSE06_unless_they_name_another_method": ["In this host HSE06 traps a hole with no defect, about 0.24 eV from its band's edge. So a defect binds one only by as much as its level is deeper than that.", "Some of these results are doubtful; see the notes after them."], "band_gap_eV": {"HSE06": 4.21, "DD-r²SCAN": 5.54, "HISS": 5.39, "r²SCAN": 3.02}, "level_above_valence_band_eV": {"HSE06": 2.13, "DD-r²SCAN": 2.93, "HISS": 2.86, "r²SCAN": 1.21}, "distance_between_the_minima_u½Å": {"HSE06": 4.51, "DD-r²SCAN": 4.55, "HISS": 4.76, "r²SCAN": 4.25}, "longest_move_of_an_atom_Å": {"HSE06": 0.43, "DD-r²SCAN": 0.45, "HISS": 0.46, "r²SCAN": 0.42}, "part_of_each_relaxation_energy_from_ions_beyond_the_cell_eV": 0.3, "states": [{"charge": 2, "net_spin_μB": 1, "structure_in_HSE06": "One N lies 0.86 Å from a 3-fold site of O, with 1 O at 1.34 Å and 2 Ga at 1.95 to 2.09 Å. Of the host's other atoms, these have drawn apart: Ga–O from 1.94 to 3.12 Å.", "relaxation_is_a_rough_one_from_an_extended_curve_in": "r²SCAN", "relaxation_energy_eV": {"HSE06": 1.87, "DD-r²SCAN": 2.02, "HISS": 2.11, "r²SCAN": 1.68}, "phonon_energy_meV": {"HSE06": 28, "DD-r²SCAN": 29, "HISS": 28, "r²SCAN": 28}, "Huang_Rhys_factor": {"HSE06": 61.0, "DD-r²SCAN": 64.0, "HISS": 68.0, "r²SCAN": 53.0}}, {"charge": 1, "net_spin_μB": 0, "structure_in_HSE06": "One N lies 0.44 Å from a 3-fold site of O, with 1 O at 1.51 Å and 3 Ga at 1.90 to 2.22 Å. One O lies between the sites, with 1 N at 1.51 Å and 2 Ga at 1.90 to 2.25 Å. A 3-fold site of O is empty, 2.66 Å from the N and 1.24 Å from the O. Those two atoms are 1.51 Å apart.", "relaxation_energy_eV": {"HSE06": 1.61, "DD-r²SCAN": 1.66, "HISS": 1.69, "r²SCAN": 1.53}, "phonon_energy_meV": {"HSE06": 28, "DD-r²SCAN": 28, "HISS": 28, "r²SCAN": 27}, "Huang_Rhys_factor": {"HSE06": 51.0, "DD-r²SCAN": 53.0, "HISS": 53.0, "r²SCAN": 49.0}}], "electron_capture": {"reaction": "N_O(+2) + e⁻ → N_O(+1)", "centre": "attractive", "energy_released_eV": {"HSE06": 2.08, "DD-r²SCAN": 2.61, "HISS": 2.53, "r²SCAN": 1.81}, "barrier_on_the_curves_eV": {"HSE06": 0.05, "r²SCAN": 0.02}, "Marcus's_barrier_eV": {"HSE06": 0.02, "DD-r²SCAN": 0.08, "HISS": 0.05, "r²SCAN": 0.01}, "emitted_light_eV": {"HSE06": 0.47, "DD-r²SCAN": 0.95, "HISS": 0.84, "r²SCAN": 0.28}, "its_width_at_0_K_eV": {"DD-r²SCAN": 0.52, "HISS": 0.52}, "absorbed_light_that_frees_the_carrier_eV": {"HSE06": 3.95, "DD-r²SCAN": 4.63, "HISS": 4.64}, "doubts_on_the_cross_section": "An attractive centre often captures much faster through its hydrogen-like states.", "direct_multiphonon_cross_section_at_300_K_cm²": {"HSE06": 6.1e-15, "DD-r²SCAN": 1.2e-16, "HISS": 3.6e-16, "r²SCAN": 1.3e-14}, "its_range_among_the_hybrids_in_decades": 1.7, "in_HSE06": {"coupling_eV_per_u½Å": 0.0082, "coupling_taken_at": "N_O(+1)", "Sommerfeld_factor_at_300_K": 15.0, "coefficient_at_300_K_cm³_per_s": 1.4e-07, "cross_section_cm²": {"150 K": 8.4e-15, "450 K": 5.3e-15}, "its_activation_energy_near_300_K_eV": -0.01}}, "hole_capture": {"reaction": "N_O(+1) + h⁺ → N_O(+2)", "centre": "repulsive", "energy_released_eV": {"HSE06": 2.13, "DD-r²SCAN": 2.93, "HISS": 2.86, "r²SCAN": 1.21}, "barrier_rests_on_an_extended_curve_in": "HSE06 and r²SCAN", "barrier_on_the_curves_eV": {"HSE06": 0.01, "r²SCAN": 0.04}, "Marcus's_barrier_eV": {"HSE06": 0.02, "DD-r²SCAN": 0.16, "HISS": 0.12, "r²SCAN": 0.02}, "emitted_light_eV": {"HSE06": 0.26, "DD-r²SCAN": 0.91, "HISS": 0.75}, "its_width_at_0_K_eV": {"DD-r²SCAN": 0.59, "HISS": 0.59}, "absorbed_light_that_frees_the_carrier_eV": {"HSE06": 3.74, "DD-r²SCAN": 4.59, "HISS": 4.55, "r²SCAN": 2.74}, "doubts_on_the_cross_section": "A point charge overstates the repulsion of so heavy or weakly screened a carrier.", "direct_multiphonon_cross_section_at_300_K_cm²": {"HSE06": 4.5e-20, "DD-r²SCAN": 1.2e-21, "HISS": 4.6e-21, "r²SCAN": 1.3e-20}, "its_range_among_the_hybrids_in_decades": 1.6, "in_HSE06": {"coupling_eV_per_u½Å": 0.0075, "coupling_taken_at": "N_O(+2)", "Sommerfeld_factor_at_300_K": 1.4e-05, "coefficient_at_300_K_cm³_per_s": 2.7e-13, "cross_section_cm²": {"150 K": 1.5e-21, "450 K": 2.1e-19}, "its_activation_energy_near_300_K_eV": 0.11}}, "agreement_between_methods": {"the_level_lies": {"in the gap's upper half": "HSE06, DD-r²SCAN and HISS", "in the gap's lower half": "r²SCAN"}, "the_lower_barrier_on_the_curves_is": {"neither, within 0.05 eV or both too high": "HSE06 and r²SCAN", "the hole's": "DD-r²SCAN and HISS"}, "the_electron's_capture_is": {"inverted": "HSE06, DD-r²SCAN, HISS and r²SCAN"}, "the_hole's_capture_is": {"inverted": "HSE06, DD-r²SCAN and HISS", "not inverted": "r²SCAN"}, "range_of_λ_among_the_hybrids_as_percent_of_its_mean": 9}, "atoms_in_HSE06": {"orbital_that_takes_the_carrier": "By Löwdin's projections at x = 0.5 and one k-point, which can make like atoms differ, it has 56% on N1 (mostly p) and 22% on O1 (mostly p), and 1% on the half of the atoms that is furthest from the defect.", "bonds_and_near_distances_that_change_most_Å_from_+2_to_+1": ["Ga3–N1 2.981 → 2.219", "O3–Ga3 1.906 → 2.121", "N1–O1 1.341 → 1.508", "Ga4–O1 2.358 → 2.249", "Ga5–O2 2.186 → 2.078", "Ga2–N1 2.094 → 2.007"], "columns": "atom | place at x = 0, in Å from the defect's middle | move to x = 1, in Å | moments at x = 0 and 1, in μB | Bader charges likewise", "nearest_atoms": ["N1 | 0.00 0.00 0.00 | -0.18 0.33 0.22 | 0.60 0.00 | -0.51 -0.94", "O1 | 1.23 -0.41 -0.33 | -0.06 0.24 0.11 | 0.25 0.00 | -0.81 -0.94", "Ga1 | -1.01 0.52 -1.59 | -0.03 0.00 0.12 | 0.02 0.00 | 1.92 1.91", "Ga2 | -0.86 -1.07 1.59 | -0.01 0.04 -0.05 | 0.02 0.00 | 2.02 2.00", "Ga3 | -0.93 2.23 1.74 | 0.17 -0.19 -0.24 | 0.01 0.00 | 2.01 1.99", "O2 | 0.97 2.04 2.17 | 0.08 0.04 0.05 | 0.01 0.00 | -1.34 -1.34", "Ga4 | 2.23 0.72 -2.15 | -0.08 0.02 0.12 | 0.00 0.00 | 2.04 2.04", "O3 | -1.05 3.65 3.01 | 0.03 -0.06 -0.09 | 0.00 0.00 | -1.35 -1.34", "Ga5 | 0.86 3.64 3.66 | -0.01 -0.04 -0.04 | 0.00 0.00 | 2.05 2.05"]}, "curves_in_HSE06": {"columns": "x | Q in u½Å | the cell's energy in eV above its own minimum, of N_O(+2) | of N_O(+1). Brackets mark a point that the curve leaves out, as one charge's electrons are changing their state there or before it, and a dash one that wasn't obtained.", "points": ["-1.09 | -4.91 | 2.618 | (5.534)", "-0.82 | -3.69 | 1.416 | (4.217)", "-0.55 | -2.48 | 0.616 | 3.112", "-0.28 | -1.28 | 0.156 | 2.143", "0.00 | 0.00 | 0.000 | 1.313", "0.25 | 1.13 | 0.111 | 0.758", "0.50 | 2.26 | 0.427 | 0.355", "0.75 | 3.39 | 0.921 | 0.097", "1.00 | 4.51 | 1.572 | 0.000", "1.31 | 5.91 | (2.581) | 0.217", "1.49 | 6.74 | (3.123) | 0.665", "1.66 | 7.52 | – | 1.479", "1.81 | 8.19 | – | 2.691"]}, "host_crystal": {"primitive_cell_Å": ["0.0000 3.0398 0.0000", "-1.3888 0.0000 5.6410", "6.1283 -1.5199 0.0022"], "supercell_matrix": [[-2, -2, -1], [-4, 1, 0], [1, -1, -2]], "nearest_image_Å": 12.6, "means_over_directions_in_r²SCAN": {"optical_permittivity": 3.78, "static_permittivity": 11.0, "mean_longitudinal_optical_phonon_meV": 80}, "masses_of_one_band_and_valley_in_HSE06": {"electron": {"density_of_states": 0.27, "harmonic_mean": 0.27}, "hole": {"density_of_states": 3.7, "harmonic_mean": 3.6}}}, "notes_on_the_results": {"notes_with_values_in_HSE06_unless_they_name_another_method": ["This N_O(+1) lies 0.89 eV above the lowest that was found at that charge, which lies on site 3 of O's 3 kinds (3 Ga at a mean 1.87 Å in the crystal). The level between the two charges' lowest states, which needs a change of site, is at 1.24 eV from the valence band's edge."]}, "run_times": ["HSE06 relaxation and search for lower electronic states in our DFT code, 4 runs (170 atoms): 26 to 52 s each on one H200.", "HSE06 in our DFT code: both charges' relaxations, the points of both curves, and the searches for lower electronic states (170 atoms): 162 s on one H200.", "HSE06 relaxation of the perfect supercell, and band edges in the primitive cell, in our DFT code (170 atoms): 19 s on one H200.", "HSE06 electron–phonon couplings with the band edges in our DFT code (170 atoms): 149 s on one H200.", "DD-r²SCAN in our DFT code: both charges' relaxations, the points of both curves, and the searches for lower electronic states (170 atoms): 265 s on one H200.", "DD-r²SCAN relaxation of the perfect supercell, and band edges in the primitive cell, in our DFT code (170 atoms): 17 s on one H200.", "HISS in our DFT code: both charges' relaxations, the points of both curves, and the searches for lower electronic states (170 atoms): 234 s on one H200.", "HISS relaxation of the perfect supercell, and band edges in the primitive cell, in our DFT code (170 atoms): 51 s on one H200.", "r²SCAN in our DFT code: both charges' relaxations, the points of both curves, and the searches for lower electronic states (170 atoms): 1,364 s on 32 vCPUs (Intel Xeon).", "r²SCAN relaxation of the perfect supercell, and band edges in the primitive cell, in our DFT code (170 atoms): 20 s on 32 vCPUs (AMD EPYC)."]}